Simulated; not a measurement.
{"formula": "NaDySe2", "space_group": "R-3m", "property": "point defect", "of": {"defect": "interstitial H"}, "method": {"name": "r²SCAN+rVV10 supercell at one k-point, searched from several starting structures in PBEsol, corrected for its size, and set against HSE06's band edges", "program": "VASP 6.6.1, with our DFT code for the band edges and the permittivity, and pydefect 0.10.1 for the correction", "known_error": "Hydrogen's levels were 0.07 eV from measured ones on average in eight semiconductors; formation energies were 0.5 eV off for Schottky and Frenkel pairs, nearly all in halides, and a like calculation of neutral oxygen vacancies was 0.8 eV off."}, "notes": ["Charges from +1 to −1 were calculated, in a supercell of 48 atoms whose images lie 11.0 Å apart. There, at one mean-value k-point, away from Γ, VASP relaxed ten defect structures with PBEsol, and then, with r²SCAN+rVV10, the best at each charge that the defect held. A relaxation stops, often at its first step in the second functional, once it is predicted to gain under 4 meV more in the first or 8 meV in the second, and that gain is counted. One that runs out of steps may have up to 50 meV left. The size correction (after Kumagai and Oba) uses a static permittivity of 8.8 to 15.2 by axis.", "H₂ is taken as no richer than at 1000 K and 1 bar, and all else is at 0 K.", "Only its likeliest places were calculated, so a lower one may have been missed. Only the nearest neighbours are listed, so longer bonds may be left out. HSE06 often makes so wide a gap too narrow, by a few tenths of an eV or, in the widest, by over 2 eV, so levels may lie further from one edge or both than is given, and one just inside the true gap may be missed. The edges' error also passes into the formation energies of charged states, and of those with a shallow or localised carrier.", "The remaining notes are on the crystal's structure and ground state.", "Dy is calculated as trivalent, with its 4f electrons held in the core, so their moment and levels are left out. Its PAW file is pslibrary's, regenerated with an added f projector that was set by agreement with VASP.", "The gap in r²SCAN+rVV10 is usually too narrow, but the 4f levels that are left out, above all Pr's and Tb's, can really lie inside a wide gap, and make the real one narrower still."], "structure": {"cell": {"a": 4.103, "c": 20.584}, "sites": [["Na", "3a", 0, 0, 0], ["Dy", "3b", 0, 0, 0.5], ["Se", "6c", 0, 0, 0.2442]], "relaxed_in": "r²SCAN+rVV10", "starting_structure": "a calculated one from the Materials Project"}, "values": {"host_band_gap_eV": 2.62, "stable_charges": [1, -1], "transition_levels": [{"charges": "+1/-1", "above_valence_band_eV": 1.41, "below_conduction_band_eV": 1.21}], "formation_energy_with_fermi_level_at_valence_band_top_eV": {"+1": 0.71, "-1": 3.53}, "formation_energy_with_fermi_level_in_mid_gap_eV": 2.02, "growth_for_these_energies": {"favours_the_defect": "most", "chemical_potentials_from_elements_at_0_K_eV": {"H": -0.71}, "in_equilibrium_with": ["H₂ gas at 1000 K and 1 bar"]}}, "ground_state": {"method": "r²SCAN+rVV10", "program": "our DFT code", "energy_above_hull_meV_per_atom": 0, "magnetic_order_without_4f_moments": "none"}, "notes_on_the_results": {"notes": ["Aligned by the mean electrostatic potential, HSE06's valence-band top lies 0.27 eV below r²SCAN+rVV10's, and its conduction-band bottom 0.16 eV above r²SCAN+rVV10's, whose gap is 2.19 eV with the supercell's settings. The 4f electrons of Dy are held in the core, so any band edge, level or trapping that they would bring is left out. Unless it is said below, a deep level stays put while those edges move, so its depth changes by that edge's shift.", "The level (+1/−1) takes more than one electron at once (negative U), and there the charge 0 lies 0.35 eV higher with its electron self-trapped (and its self-interaction taken out).", "At a charge of +1, it has 1 Se at 1.54 Å. At a charge of −1, it has 3 Dy at 2.21 Å, 1 Se at 2.60 Å and 1 Na at 2.70 Å.", "The following capture's numbers are only for information, and aren't settled, since one of its two states is never stable. At a charge of 0 the defect can capture a hole from the valence-band top, which frees 1.76 eV. The atoms then move, by 4.9 amu^½ Å in mass-weighted distance, and give 1.22 eV to phonons, so the emission peaks at 0.54 eV. Of that relaxation, 0.15 eV is the correction for the cell's size, mostly for the ions' polarisation beyond it. The motion and its forces are only those within the cell. By the forces that set off that motion, the phonons' mean energy is 75 meV, and so the Huang–Rhys factor is 16. That makes the band 0.71 eV wide at half its height in the cold, and 0.75 eV at 300 K. The two states' parabolas cross 0.06 eV up, which is the classical barrier to capture without light. Any error in HSE06's gap passes into these energies. This capture is at the level (+1/0), 1.76 eV above the valence-band top and 0.86 eV below the conduction-band bottom. That isn't among the levels above, since the state at a charge of 0 misses being stable by 0.35 eV where it comes nearest. In that state the electron traps itself. 26% of its orbital is on one Se, with 18% on one H, 14% on one Dy and 7% on another Se nearby. The first Se's bond to H, of 1.54 Å, lengthens by 0.41 Å, its 3 bonds to Dy, of 2.98 to 3.14 Å, shorten by between 0.10 and 0.18 Å, and its 3 bonds to Na, of 3.03 to 3.14 Å, shorten by between 0.02 and 0.09 Å. The Se moves 0.19 Å relative to those neighbours.", "With the Fermi level at the valence-band top, the formation energy is 2.47 eV at a charge of 0. By these runs that charge is never stable."]}, "run_times": {"this_property": ["Our DFT code, r²SCAN single point, 2 runs (4 atoms): 6 s (108 k-points) and 8 s (400 k-points) on 4 vCPUs (AMD EPYC).", "Our DFT code, r²SCAN single point with band energies, 3 runs (4 atoms): from 6 s (108 k-points, bands at 8 k-points) to 7 s (196 k-points, bands at 4 k-points) on 4 vCPUs (AMD EPYC), summing to 20 s.", "Our DFT code, HSE06 single point (4 atoms, 108 k-points): 13 s on 16 vCPUs (AMD EPYC).", "Our DFT code, r²SCAN DFPT Γ-point phonons, permittivity and Born charges with their ground state (4 atoms, 108 k-points, 864-point k-mesh for the field's response in a reduced basis, 1,176-point k-mesh for the sum of the electric susceptibility): 4.5 min on 4 vCPUs (AMD EPYC).", "pydefect, finite-size charge corrections, 16 runs: 2 to 4 s each on 4 vCPUs (AMD EPYC), summing to 45 s.", "Its runs, timed or not, include those on the perfect crystal, and any on an element, but not those behind its hull of competing phases."]}}